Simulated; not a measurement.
{"formula": "ZnS", "space_group": "P3m1", "property": "orbital make-up of the electronic states", "method": {"name": "r²SCAN, with Löwdin's projections of the states", "program": "our DFT code", "known_error": "In our tests on 61 crystals, our DFT code and VASP agreed within 0.05 eV on a centre and 1 point on a share nine times in ten, but another choice of orbitals often changes a share by 10 to 60% of itself, and typically moves a centre by 0.1 eV, or by 0.3 for an early metal's d and 0.7 for a metal's p."}, "notes": ["Our DFT code projects the states on free atoms' orbitals, made orthogonal by Löwdin's method, and our own script averages over energy, so counts and shares are approximate.", "A shell's centre is the mean energy of the middle 80% of its filled states, over all its element's atoms, and its marks are the means around their 10% and 90% points. Its count includes its share of the bonds, so a formally empty shell has one too.", "In our tests against measurement (in arXiv:1505.05245 and arXiv:2007.11150), r²SCAN put the d states of Zn and Cd 1.6 to 3.2 eV too high.", "Energies are from the valence-band top, and states are counted down to −17 eV. A shell may have gaps between its marks, so its centre is a mean and needn't be a level. Weight in a distant band can pull a mark far out, and the centre too.", "The shares of the highest filled and the lowest empty state are means over any states that are degenerate with them. Those within 0.3 eV can differ, since a flatter band nearby can outweigh that state.", "The remaining notes are on the crystal's structure and ground state.", "The gap in r²SCAN is typically 20 to 30% too narrow, by our tests."], "caution": "Some of these results are doubtful; see the notes after them.", "structure": {"cell": {"a": 3.809, "c": 43.622}, "sites": [["Zn", "1a", 0, 0, 0], ["Zn", "1a", 0, 0, 0.143], ["Zn", "1a", 0, 0, 0.2861], ["Zn", "1a", 0, 0, 0.5003], ["Zn", "1a", 0, 0, 0.7144], ["Zn", "1b", "1/3", "2/3", 0.0714], ["Zn", "1b", "1/3", "2/3", 0.2145], ["Zn", "1b", "1/3", "2/3", 0.3575], ["Zn", "1b", "1/3", "2/3", 0.6431], ["Zn", "1b", "1/3", "2/3", 0.8572], ["Zn", "1c", "2/3", "1/3", 0.4289], ["Zn", "1c", "2/3", "1/3", 0.5718], ["Zn", "1c", "2/3", "1/3", 0.7858], ["Zn", "1c", "2/3", "1/3", 0.9287], ["S", "1a", 0, 0, 0.0535], ["S", "1a", 0, 0, 0.1966], ["S", "1a", 0, 0, 0.3397], ["S", "1a", 0, 0, 0.5539], ["S", "1a", 0, 0, 0.7679], ["S", "1b", "1/3", "2/3", 0.125], ["S", "1b", "1/3", "2/3", 0.2681], ["S", "1b", "1/3", "2/3", 0.411], ["S", "1b", "1/3", "2/3", 0.6966], ["S", "1b", "1/3", "2/3", 0.9108], ["S", "1c", "2/3", "1/3", 0.4823], ["S", "1c", "2/3", "1/3", 0.6253], ["S", "1c", "2/3", "1/3", 0.8393], ["S", "1c", "2/3", "1/3", 0.9822]], "relaxed_in": "r²SCAN", "starting_structure": "a calculated one from the Materials Project"}, "values": {"filled_shells": {"Zn 3d": {"electrons_per_atom": 10.0, "centre_eV": -6.14, "lower_mark_eV": -6.5, "upper_mark_eV": -5.2}, "S 3p": {"electrons_per_atom": 5.2, "centre_eV": -2.63, "lower_mark_eV": -5.8, "upper_mark_eV": -0.9}}, "shares_within_0.3_eV_of_the_valence_band_top_percent": {"S 3p": 88, "Zn 3d": 10, "the rest": 2}, "shares_within_0.3_eV_of_the_conduction_band_bottom_percent": {"S 3p": 5, "the rest": 95}, "shares_of_the_highest_filled_state_percent": {"S 3p": 89, "Zn 3d": 10, "the rest": 1}, "shares_of_the_lowest_empty_state_percent": {"the rest": 100}}, "ground_state": {"method": "r²SCAN", "program": "our DFT code", "energy_above_hull_meV_per_atom": 0, "magnetic_order": "none"}, "notes_on_the_results": {"notes": ["The rest of the states lies in shells that aren't named, such as most elements' outer s, or in no orbital, as between the atoms. At the conduction-band bottom it is so large that the named shells are a poor description. Most metals' empty p shells aren't projected on, so their neighbours' counts and shares take in part of that weight."]}, "run_times": {"this_property": ["Our DFT code, r²SCAN single point with density of states (28 atoms, 192 k-points, 867-point k-mesh for the density of states): 1.9 min on 16 vCPUs (AMD EPYC)."]}}